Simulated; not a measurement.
{"formula": "Sc3RuRh2Si3", "space_group": "Amm2", "property": "optical response and colour of a metal", "method": {"name": "r²SCAN", "program": "dft", "known_error": "In our tests on 21 metals, its reflectance near 633 nm missed the measured one by 4 percentage points in the median, but by 19 to 28 in copper, TiN and AuAl₂, and in an earlier test by 38 in VN."}, "notes": ["The spectrum is that of independent particles, without local fields or spin–orbit coupling. The free electrons' damping isn't calculated, but taken as 0.1 eV. The transitions between bands are smeared by 0.1 eV, and their lifetimes, which would smooth peaks and dips, are left out.", "A reflectance is a flat surface's at normal incidence, and the colour is that of its mirror reflection in daylight. They and ε are means over polarisations. The film is free-standing and has that mean ε, and the sunlight is AM1.5G. The sphere is far smaller than the wavelength, and a value for a range is a mean over photon energy. The dip is the lowest clear local minimum from 390 to 750 nm, and its place is only rough.", "The lowest plasmon is taken as the first energy at which ε₁ rises through zero with an ε₂ under 2, or under 5 if that zero is sharp. The strongest peak of energy loss can lie far higher. Over 8 eV ε₁ often grazes zero, so the plasmon can be many eV wide, and another zero could have counted. Its energy hasn't been tested against measurement."], "caution": "Some of these results are doubtful; see the notes after them.", "structure": {"cell": {"a": 3.654, "b": 11.504, "c": 6.687}, "sites": [["Sc", "2a", 0, 0, 0], ["Sc", "4d", 0, 0.2059, 0.3763], ["Ru", "2b", 0.5, 0, 0.3407], ["Rh", "4e", 0.5, 0.1229, 0.7078], ["Si", "2a", 0, 0, 0.5842], ["Si", "4e", 0.5, 0.1666, 0.0847]], "relaxed_in": "r²SCAN", "starting_structure": "a calculated one from the Open Quantum Materials Database"}, "values": {"unscreened_plasma_energy_of_free_electrons_eV": 4.47, "least_unscreened_plasma_energy_over_polarisations_eV": 1.61, "polarisation_of_plasmon_and_onset": "along a", "lowest_plasmon_eV": 18.14, "interband_onset_eV": null, "reflectance_percent": {"450 nm": 47, "550 nm": 45, "633 nm": 49, "650 nm": 51}, "permittivity_at_633_nm": {"ε1": 3.6, "ε2": 14}, "dip_in_reflectance": {"wavelength_nm": 500, "reflectance_percent": 43}, "interband_ε2": {"0.5 eV": 9.2, "0.75 eV": 19, "1 eV": 22, "1.25 eV": 24, "1.5 eV": 23, "2 eV": 13, "3 eV": 21, "5 eV": 8.4}, "colour_CIELAB": {"L*": 73, "a*": 4, "b*": -2, "C*": 4}, "sunlight_absorbed_by_an_opaque_piece_percent": 43, "daylight_through_a_10_nm_film_percent": 30, "width_of_hyperbolic_range_eV": 0.88, "absorption_of_a_small_sphere_in_water_um2_per_um3": {"400 to 700 nm": 15, "700 to 1350 nm": 4.0}, "mean_interband_ε2_from_800_to_2500_nm": 20}, "ground_state": {"method": "r²SCAN", "program": "dft", "energy_above_hull_meV_per_atom": 29, "magnetic_order": "none"}, "notes_on_the_results": {"notes": ["The free electrons' plasma energy is 4.47 eV (7.4 along a, 1.6 along b and 1.7 along c). The plasmon is given for light polarised along a, where the crystal conducts best. That polarisation's ε₁ first rises through zero at 2.41 eV, but with an ε₂ of 7.3 that is too damped to count as a plasmon. The lowest zero that is sharp, or has little loss, is the plasmon at 18.14 eV.", "Up to 8 eV, the mean ε₂ of the transitions between bands has local peaks of 25 at 1.3 eV and 21 at 2.9 eV. For light polarised along a, the ε₂ of the transitions between bands is already over 1 at 0.3 eV, the lowest energy that is looked at, so no onset is given. A clear window, in which it stays under 1 just above the plasmon, is looked for only where the plasmon lies under 5 eV.", "At 633 nm, by axis, ε is −4.6 + 6.9i along a, 7.5 + 15i along b and 7.8 + 20i along c. Depending on the polarisation, it reflects 55% along a, 43% along b and 49% along c, a contrast of 11 points by the unrounded values.", "Between 0.5 and 5 eV, a small sphere of it in water absorbs with its most prominent peak at 2.08 eV, where its cross-section for each volume is 16 μm² per μm³ and ε is −2.9 + 6.7i for the polarisation that absorbs most. By 5 eV that cross-section has risen further, to 58. The sphere's plasmon needs ε₁ near −3.5 and a small ε₂.", "From 0.36 eV to 1.24 eV the crystal is hyperbolic: ε₁ is negative for one polarisation and positive for another, and in both larger in size than ε₂. The loss matters least at 0.57 eV, where ε is −137 + 42i along a, 35 + 16i along b and 26 + 7.8i along c. Its lower end is set by the positive ε₁, and just beyond it ε is 17 + 18i along b. Its upper end is set by the positive ε₁, and just beyond it ε is 26 + 27i along c.", "Its free electrons move almost only along one direction. Such a metal often opens a gap by a Peierls distortion, which needs a larger cell or less symmetry than the relaxation allows."]}, "run_times": {"this_property": ["r²SCAN single point with independent-particle optics (9 atoms, 420 k-points, 210-point k-mesh for the optics, 123 bands, k·p interpolation between the k-points): 92 s on 4 vCPUs (AMD EPYC)."]}}